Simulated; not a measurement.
{"formula": "AgAuF4", "space_group": "Fddd", "property": "elastic stiffness", "method": {"name": "r²SCAN, from the stresses under strains of about 1% with the atoms relaxed, at 0 K", "program": "dft", "known_error": "In our tests of r²SCAN on semiconductors and insulators without moments, the bulk modulus was typically 6% from the measured one (167 crystals), and the shear modulus 4%, mostly too high (57)."}, "notes": ["The constants are the independent ones, in Voigt's notation, with x along a and y in the plane of a and b.", "The first three moduli are a polycrystal's, as Hill's means of Reuss's and Voigt's bounds, and they give the sound speeds and the Debye temperature. The hydrostatic bulk modulus is a single crystal's, in the limit of zero pressure. The minimum conductivity is Cahill's estimate of what vibrations alone would carry in the same solid fully disordered, at high temperature, and isn't the crystal's.", "An elastically stable crystal can still have unstable vibrations.", "The values leave out spin–orbit coupling.", "The remaining notes are on the crystal's structure and ground state.", "r²SCAN puts Cu's and Ag's filled d levels too high, so such a compound's gap is typically 1 to 2 eV too narrow, and can close."], "values": {"bulk_modulus_GPa": 37.6, "shear_modulus_GPa": 13.7, "young_modulus_GPa": 36.5, "poisson_ratio": 0.34, "elastically_stable": true, "elastic_constants_GPa": {"C11": 118, "C12": 33.8, "C13": 29.8, "C22": 41.1, "C23": 22.8, "C33": 46.7, "C44": 11.2, "C55": 13.5, "C66": 10.1}, "density_g_per_cm3": 7.01, "hydrostatic_bulk_modulus_GPa": 33.1, "bulk_modulus_bounds_GPa": [33.1, 42.1], "shear_modulus_bounds_GPa": [12.4, 14.9], "universal_anisotropy_index": 1.3, "bulk_over_shear_modulus": 2.75, "young_moduli_along_x_y_z_GPa": [86.7, 26.2, 32.7], "linear_compressibilities_along_x_y_z_per_TPa": [0.38, 16.8, 13.0], "longitudinal_sound_speed_km_per_s": 2.82, "transverse_sound_speed_km_per_s": 1.4, "mean_sound_speed_km_per_s": 1.57, "debye_temperature_K": 189, "minimum_lattice_thermal_conductivity_W_per_m_K": 0.51}, "structure": {"origin_choice": 2, "cell": {"a": 7.063, "b": 9.338, "c": 10.94}, "sites": [["Ag", "8a", 0.125, 0.125, 0.125], ["Au", "8b", 0.125, 0.125, 0.625], ["F", "32h", 0.0781, 0.3621, 0.9954]], "relaxed_in": "r²SCAN", "starting_structure": "a calculated one from the Alexandria database"}, "ground_state": {"method": "r²SCAN", "program": "dft", "energy_above_hull_meV_per_atom": 41, "magnetic_order": "none"}, "notes_on_the_results": {"notes": ["The remaining notes are on the crystal's structure and ground state.", "The crystal lies 41 meV per atom above another structure of this formula, a measured one (COD 4331391) in space group I4/mcm."]}, "run_times": {"this_property": ["r²SCAN relaxation in a fixed cell for the elastic constants, 6 runs (12 atoms, 105 k-points): from 7 s (4 steps) to 17 s (5 steps) on 16 vCPUs, summing to 76 s.", "r²SCAN relaxation in a fixed cell for the elastic constants (12 atoms, 105 k-points, 1 step): 11 s on 4 vCPUs (Intel Xeon).", "Together these used 21 vCPU-minutes."]}}